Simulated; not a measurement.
{"formula": "Hf4NbRu5", "space_group": "P4/mmm", "property": "relaxed structure and formation energy", "method": {"name": "r²SCAN", "program": "dft", "known_error": "On alloys and other crystals with few anions or none in our tests, it missed measured formation enthalpies by 0.05 eV per atom and volumes by 1.5% on average. Its competing phases and elements may have used any of our builds. Put on one zero, their energies agreed within 0.13 meV per atom in nine of ten, but about one magnetic run in fifty ended in another state."}, "notes": ["A learned potential took the relaxation's first steps, and DFT finished it. No distortion of lower symmetry was looked for, except any that an order of spins or orbitals brings, so the crystal may be unstable against one.", "The values with spin–orbit coupling rest on a further run, with no atom moved. All the others leave it out.", "The hull is built from a list of measured and predicted phases of these elements, in the same method. Most of those were relaxed by a learned potential and then loosely by DFT, which in a few left the potential's cell as it was.", "In our tests the cohesive energies of 22 transition metals missed by 0.4 eV per atom on average, and a compound carries its elements' errors in proportion.", "The states at the Fermi level are averaged over about 0.1 eV.", "A label such as Hf1 counts that element's sites, in the structure's order.", "The formation energy is relative to hcp Hf, bcc Nb and hcp Ru.", "Our list of phases has no other structure of this formula, so none was compared."], "structure": {"cell": {"a": 3.215, "c": 16.065}, "sites": [["Hf", "2g", 0, 0, 0.1981], ["Hf", "2g", 0, 0, 0.3993], ["Nb", "1a", 0, 0, 0], ["Ru", "1d", 0.5, 0.5, 0.5], ["Ru", "2h", 0.5, 0.5, 0.0973], ["Ru", "2h", 0.5, 0.5, 0.2983]], "relaxed_in": "r²SCAN", "before_relaxation": {"source": "a calculated one from the Alexandria database", "space_group": "P4/mmm", "cell": {"a": 3.231, "c": 16.122}, "sites": [["Hf", "2g", 0, 0, 0.1979], ["Hf", "2g", 0, 0, 0.3992], ["Nb", "1a", 0, 0, 0], ["Ru", "1d", 0.5, 0.5, 0.5], ["Ru", "2h", 0.5, 0.5, 0.0975], ["Ru", "2h", 0.5, 0.5, 0.2986]]}}, "values": {"formation_energy_eV_per_atom": -0.732, "energy_above_hull_meV_per_atom": 21, "cohesive_energy_eV_per_atom": 7.07, "band_gap_eV": 0.0, "states_at_fermi_level_per_eV_per_atom": 0.4, "unenhanced_sommerfeld_coefficient_mJ_per_K2_per_mol_of_atoms": 0.95, "density_g_per_cm3": 13.12, "volume_Å3_per_atom": 16.61, "magnetic_order": "none", "formation_energy_with_spin_orbit_eV_per_atom": -0.741, "band_gap_with_spin_orbit_eV": 0.0, "states_at_fermi_level_with_spin_orbit_per_eV_per_atom": 0.41, "dimensions_of_bonding": 3, "is_polar": false, "nearest_neighbours_Å": {"Nb–Ru": 2.76, "Hf–Ru": 2.79}, "neighbours": {"Hf1": "8 Ru at 2.79 Å, 1 Nb at 3.18 Å and 5 Hf (4 at 3.22 and 1 at 3.23 Å)", "Hf2": "8 Ru at 2.79 Å and 6 Hf (4 at 3.22 and 2 at 3.23 Å)", "Nb": "8 Ru at 2.76 Å, 2 Hf at 3.18 Å and 4 Nb at 3.22 Å", "Ru1": "8 Hf at 2.79 Å and 6 Ru (4 at 3.22 and 2 at 3.24 Å)", "Ru2": "4 Nb at 2.76 Å, 4 Hf at 2.79 Å and 6 Ru (1 at 3.13, 4 at 3.22 and 1 at 3.23 Å)", "Ru3": "8 Hf at 2.79 Å and 6 Ru (4 at 3.22, 1 at 3.23 and 1 at 3.24 Å)"}, "lowest_mixture_of_other_formulas": [{"formula": "HfRu", "space_group": "Pm-3m", "share_of_atoms": 0.8, "formation_energy_eV_per_atom": -0.864, "structure_is_from": "the Materials Project"}, {"formula": "NbRu", "space_group": "Immm", "share_of_atoms": 0.2, "formation_energy_eV_per_atom": -0.309, "structure_is_by_analogy": true}], "energy_above_that_mixture_meV_per_atom": 21}, "notes_on_the_results": {"notes": ["No lower state came from starting with parallel or opposed spins. The first, coarse run had moments, which died in the relaxation."]}, "run_times": {"relaxation_and_ground_state": ["The learned potential PET-MAD, first guess at the structure, which DFT may not use (10 atoms): 10 s on 4 vCPUs (AMD EPYC).", "r²SCAN single point, 7 runs (10 atoms): from 7 s (256 k-points, light settings) to 46 s (256 k-points, spin-polarised, light settings) on 4 vCPUs, summing to 2.2 min.", "r²SCAN single point, 4 runs (20 atoms, 128 k-points, spin-polarised, light settings): 9 to 32 s each on 16 vCPUs, summing to 96 s.", "r²SCAN relaxation, 2 runs (10 atoms, 256 k-points, spin-polarised): 15 s (6 steps) and 17 s (5 steps) on 16 vCPUs (AMD EPYC).", "r²SCAN single point with band energies (10 atoms, 288 k-points, bands at 145 k-points): 22 s on 16 vCPUs (Intel Xeon).", "r²SCAN single point with density of states (10 atoms, 162 k-points, 1,296-point k-mesh for the density of states): 65 s on 4 vCPUs (Intel Xeon).", "r²SCAN+SOC single point with density of states (10 atoms, 162 k-points, 1,296-point k-mesh for the density of states): 30 s on 16 vCPUs (AMD EPYC).", "Together these used 62 vCPU-minutes."]}}